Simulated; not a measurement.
{"formula": "MgPd2Sb", "space_group": "Fm-3m", "property": "plasma frequency and Fermi velocity", "method": {"name": "r²SCAN", "program": "The DFT code and BoltzTraP2 26.3.1", "known_error": "In our tests on 28 metals, its plasma frequencies missed the measured ones by 13% in the median and were mostly too high, most of all in the magnets Fe and FeSn, at 1.7 and 2.6 times the measured."}, "notes": ["BoltzTraP2 interpolated the bands from 256 irreducible k-points. The sums over the Fermi surface are at 300 K, without spin–orbit coupling. The plasma frequency is Drude's, unscreened. All electrons are taken to have one mean free path λ, which isn't calculated. Correlations that make electrons heavier are left out."], "values": {"plasma_frequency_eV": 5.85, "rms_fermi_velocity_1e5_m_per_s": 8.66, "resistivity_times_mean_free_path_1e-16_ohm_m2": 12.4}, "structure": {"cell": {"a": 6.49}, "sites": [["Mg", "4a", 0, 0, 0], ["Pd", "8c", 0.25, 0.25, 0.25], ["Sb", "4b", 0.5, 0.5, 0.5]], "relaxed_in": "r²SCAN", "starting_structure": "a calculated one from the Materials Cloud three-dimensional crystals database, as copied in the data set Massive Atomic Diversity"}, "ground_state": {"method": "r²SCAN", "program": "dft", "energy_above_hull_meV_per_atom": 31, "magnetic_order": "none"}, "run_times": {"this_property": ["r²SCAN single point with band energies, 5 runs (4 atoms, 9×9×9 k-mesh): from 3 s (bands at 47 k-points) to 15 s (bands at 320 k-points) on 4 vCPUs (AMD EPYC), summing to 33 s.", "BoltzTraP2, band interpolation and Boltzmann transport, 3 runs (4 atoms, 3 bands): from 6 s (47 irreducible k-points) to 9 s (256 irreducible k-points) on 4 vCPUs (AMD EPYC), summing to 23 s.", "Together these used 3.7 vCPU-minutes."]}}